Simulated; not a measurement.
{"formula": "Cs2MgSn", "space_group": "Cmcm", "property": "band gap under pressure", "method": {"name": "r²SCAN, from cells of slightly less and more volume with the shape and atoms relaxed, at 0 K", "program": "dft", "known_error": "In our tests of r²SCAN on nine mostly stiff crystals without moments, the gap's dE/d ln V was on average 1.0 eV from the measured one and its dE/dP 7 meV per GPa, though a soft crystal's error per GPa can be many times that."}, "notes": ["The slopes leave out spin–orbit coupling, which can change them."], "caution": "Some of these results are doubtful; see the notes after them.", "structure": {"cell": {"a": 12.172, "b": 9.125, "c": 6.924}, "sites": [["Cs", "8g", 0.1675, 0.3635, 0.25], ["Mg", "4a", 0, 0, 0], ["Sn", "4c", 0, 0.761, 0.25]], "relaxed_in": "r²SCAN", "starting_structure": "a calculated one from the Alexandria database"}, "values": {"gap_slope_with_pressure_meV_per_GPa": -80.1, "gap_slope_with_log_volume_eV": 0.92, "least_direct_gap_slope_with_log_volume_eV": 0.92, "hydrostatic_bulk_modulus_GPa": 11.5}, "ground_state": {"method": "r²SCAN", "program": "dft", "energy_above_hull_meV_per_atom": 0, "band_gap_eV": 0.54, "band_gap_with_spin_orbit_eV": 0.55, "magnetic_order": "none"}, "notes_on_the_results": {"notes": ["With 2% less and more volume (steps of 0.02 in ln V), and the shape and atoms relaxed, the pressure changes by +0.24 and −0.22 GPa, which is a bulk modulus of 11.5 GPa. Each 1% of volume changes a by 0.33%, b by 0.33% and c by 0.35%.", "The r²SCAN gap changes by −19 meV when squeezed and by +18 meV when stretched, so dE/d ln V is 0.92 eV and dE/dP is −80.1 meV per GPa.", "The gap stays direct, so the least direct gap has nearly the same slope.", "A slope of under 1 eV in the volume is within the method's error, so even its sign is unsure.", "The remaining notes are on the crystal's structure and ground state.", "At its size, the gap in r²SCAN is typically 20 to 40% too narrow, by our tests, and can be under half the real one."]}, "run_times": {"this_property": ["r²SCAN relaxation in a fixed cell, 6 runs (8 atoms, 96 k-points): from 7 s to 22 s (both of those: 1 step) on 16 vCPUs (Intel Xeon), summing to 80 s.", "r²SCAN single point with band energies, 3 runs (8 atoms, 72 k-points, bands at 52 k-points): 10 to 19 s each on 4 vCPUs, summing to 39 s.", "Together these used 24 vCPU-minutes."]}}